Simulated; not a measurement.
{"formula": "SrNi6Al12", "space_group": "R-3m", "property": "electric field gradients and quadrupole couplings", "method": {"name": "r²SCAN", "program": "our DFT code", "known_error": "In our tests on 74 crystals, 83 quadrupole couplings of various elements lay typically 10% from the measured ones, and within 25% four times in five, though small ones can be far off."}, "notes": ["The gradients are for atoms at rest. Vzz is the tensor's principal value of largest size. A coupling is the size of eQVzz/h, for the isotope's tabulated quadrupole moment Q (Stone, IAEA, INDC(NDS)-0833, 2021). A site's number counts its element's sites in the structure's order.", "The gradient at Ni is less sure than the known error says. In our repeats of gradients over 0.3 × 10²¹ V/m² that passed our other checks, our DFT code's and VASP's sizes differed by over a quarter at 17 of 48 sites of Ni and 12 of 44 of Ir, against 4% of all others."], "caution": "Some of these results are doubtful; see the notes after them.", "structure": {"cell": {"a": 10.957, "c": 8.365}, "sites": [["Sr", "3a", 0, 0, 0], ["Ni", "18h", 0.1407, 0.8593, 0.5914], ["Al", "18g", 0.3786, 0, 0.5], ["Al", "18h", 0.0889, 0.9111, 0.3358]], "relaxed_in": "r²SCAN", "starting_structure": "a calculated one from the Alexandria database"}, "values": {"sites": {"Sr": {"Vzz_1e21_V_per_m2": 0.85, "asymmetry": 0.0, "isotope": "87Sr", "quadrupole_coupling_size_MHz": 6.23, "highest_NQR_line_MHz": 1.04}, "Ni": {"Vzz_1e21_V_per_m2": 0.96, "asymmetry": 0.72, "isotope": "61Ni", "quadrupole_coupling_size_MHz": 3.75, "highest_NQR_line_MHz": 2.03}, "Al1": {"Vzz_1e21_V_per_m2": 1.51, "asymmetry": 0.54, "Vzz_axis": "at 53° to its shortest bond (to Ni)", "isotope": "27Al", "quadrupole_coupling_size_MHz": 5.36, "highest_NQR_line_MHz": 1.53}, "Al2": {"Vzz_1e21_V_per_m2": -2.09, "asymmetry": 0.89, "Vzz_axis": "at right angles to c", "isotope": "27Al", "quadrupole_coupling_size_MHz": 7.42, "highest_NQR_line_MHz": 2.0}}}, "ground_state": {"method": "r²SCAN", "program": "our DFT code", "energy_above_hull_meV_per_atom": 100, "magnetic_order": "none"}, "notes_on_the_results": {"notes": ["By Löwdin's projections, Al1's p orbital along the axis of Vzz holds 0.72 electrons, and the two across it 0.78 each on average; Al2's p orbital along the axis of Vzz holds 0.81 electrons, and the two across it 0.71 each on average. These counts move charge from anions to cations, so they compare only between sites with like neighbours, and to about 0.03 electron. In our tests an imbalance of under 0.2 electron followed the gradient poorly.", "At Sr and Ni, a coarser mesh of k-points may change the gradient by up to a quarter, or by 0.04 × 10²¹ V/m² where it is small.", "Where the asymmetry is near 1, Vzz's sign and axis say little."]}, "run_times": {"this_property": ["Our DFT code, r²SCAN single point with electric field gradients, 2 runs (19 atoms): 7 s (9×9×9 k-mesh) and 8 s (7×7×7 k-mesh) on 16 vCPUs (AMD EPYC).", "Our DFT code, r²SCAN single point (19 atoms, 7×7×7 k-mesh): 19 s on 16 vCPUs (Intel Xeon).", "Together these used 9.1 vCPU-minutes."]}}